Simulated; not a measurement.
{"formula": "NaMo2(PO4)3", "space_group": "C2", "property": "electric field gradients and quadrupole couplings", "method": {"name": "r²SCAN+U (U = 2.7 eV on Mo)", "program": "dft", "known_error": "In our tests on 74 crystals, none a known magnet or with a U, 83 quadrupole couplings lay typically 10% from the measured ones, but small ones can be far off, and in four salts with nearly degenerate d orbitals Fe's Mössbauer splittings were mostly 1.6 to 3 times too large."}, "notes": ["The gradients are for atoms at rest. Vzz is the tensor's principal value of largest size. A coupling is the size of eQVzz/h, for the isotope's tabulated quadrupole moment Q (Stone, IAEA, INDC(NDS)-0833, 2021). A site's number counts its element's sites in the structure's order.", "The gradients are those of the magnetic state, whose order, uneven filling of the orbitals or slight distortion can give a site a gradient or an asymmetry that the structure's symmetry forbids. Where it makes a site's atoms differ, the largest is given. An NQR line leaves out the hyperfine field of that order, which would split it.", "The remaining notes are on the crystal's structure and ground state.", "The gap in r²SCAN+U may be too narrow, but a U on Mo or W can also open a gap in a crystal that is really a metal.", "r²SCAN+U can choose the wrong magnetic order, or give one to a crystal that really has none.", "With a U, an order of the d orbitals can distort a crystal far more than it really does."], "caution": "Some of these results are doubtful; see the notes after them.", "structure": {"cell": {"a": 15.146, "b": 8.654, "c": 8.919, "beta": 124.48}, "sites": [["Na", "4c", 0.2475, 0, 0.2507], ["Mo", "4c", 0.1058, 0.4968, 0.318], ["Mo", "4c", 0.1056, 0.9974, 0.8186], ["P", "2a", 0, 0.2067, 0], ["P", "2b", 0, 0.2889, 0.5], ["P", "4c", 0.1437, 0.8529, 0.4968], ["P", "4c", 0.1454, 0.64, 0.9983], ["O", "4c", 0.0416, 0.9127, 0.3217], ["O", "4c", 0.0475, 0.5766, 0.8246], ["O", "4c", 0.0614, 0.1894, 0.6719], ["O", "4c", 0.0631, 0.305, 0.174], ["O", "4c", 0.0834, 0.1078, 0.0003], ["O", "4c", 0.0828, 0.3891, 0.4982], ["O", "4c", 0.1459, 0.8828, 0.6662], ["O", "4c", 0.1481, 0.5986, 0.1674], ["O", "4c", 0.1523, 0.6756, 0.4867], ["O", "4c", 0.1523, 0.8171, 0.9948], ["O", "4c", 0.2372, 0.9266, 0.5029], ["O", "4c", 0.2436, 0.5718, 0.011]], "relaxed_in": "r²SCAN+U (U = 2.7 eV on Mo)", "starting_structure": "a measured one from the Crystallography Open Database"}, "values": {"sites": {"Na": {"Vzz_1e21_V_per_m2": -0.89, "asymmetry": 0.15, "Vzz_axis": "at 33° to its shortest bond (to O)", "isotope": "23Na", "quadrupole_coupling_size_MHz": 2.23, "highest_NQR_line_MHz": 1.12}, "Mo1": {"Vzz_1e21_V_per_m2": -13.7, "asymmetry": 0.58, "isotope": "95Mo", "quadrupole_coupling_size_MHz": 7.27, "highest_NQR_line_MHz": 2.06}, "Mo2": {"Vzz_1e21_V_per_m2": -14.2, "asymmetry": 0.5, "isotope": "95Mo", "quadrupole_coupling_size_MHz": 7.56, "highest_NQR_line_MHz": 2.17}, "P1": {"Vzz_1e21_V_per_m2": 1.83, "asymmetry": 0.54}, "P2": {"Vzz_1e21_V_per_m2": 1.38, "asymmetry": 0.15}, "P3": {"Vzz_1e21_V_per_m2": 1.3, "asymmetry": 0.94}, "P4": {"Vzz_1e21_V_per_m2": 0.89, "asymmetry": 0.95}, "O1": {"Vzz_1e21_V_per_m2": 10.2, "asymmetry": 0.24, "isotope": "17O", "quadrupole_coupling_size_MHz": 6.3, "highest_NQR_line_MHz": 1.87}, "O2": {"Vzz_1e21_V_per_m2": 10.5, "asymmetry": 0.14, "isotope": "17O", "quadrupole_coupling_size_MHz": 6.52, "highest_NQR_line_MHz": 1.95}, "O3": {"Vzz_1e21_V_per_m2": 10.5, "asymmetry": 0.27, "isotope": "17O", "quadrupole_coupling_size_MHz": 6.5, "highest_NQR_line_MHz": 1.92}, "O4": {"Vzz_1e21_V_per_m2": 10.2, "asymmetry": 0.22, "isotope": "17O", "quadrupole_coupling_size_MHz": 6.29, "highest_NQR_line_MHz": 1.87}, "O5": {"Vzz_1e21_V_per_m2": 10.0, "asymmetry": 0.38, "isotope": "17O", "quadrupole_coupling_size_MHz": 6.21, "highest_NQR_line_MHz": 1.81}, "O6": {"Vzz_1e21_V_per_m2": 10.1, "asymmetry": 0.32, "isotope": "17O", "quadrupole_coupling_size_MHz": 6.23, "highest_NQR_line_MHz": 1.83}, "O7": {"Vzz_1e21_V_per_m2": 10.7, "asymmetry": 0.15, "isotope": "17O", "quadrupole_coupling_size_MHz": 6.64, "highest_NQR_line_MHz": 1.98}, "O8": {"Vzz_1e21_V_per_m2": 10.7, "asymmetry": 0.23, "isotope": "17O", "quadrupole_coupling_size_MHz": 6.6, "highest_NQR_line_MHz": 1.96}, "O9": {"Vzz_1e21_V_per_m2": 9.72, "asymmetry": 0.08, "isotope": "17O", "quadrupole_coupling_size_MHz": 6.02, "highest_NQR_line_MHz": 1.8}, "O10": {"Vzz_1e21_V_per_m2": 10.0, "asymmetry": 0.28, "isotope": "17O", "quadrupole_coupling_size_MHz": 6.19, "highest_NQR_line_MHz": 1.83}, "O11": {"Vzz_1e21_V_per_m2": 10.2, "asymmetry": 0.31, "isotope": "17O", "quadrupole_coupling_size_MHz": 6.29, "highest_NQR_line_MHz": 1.85}, "O12": {"Vzz_1e21_V_per_m2": 9.89, "asymmetry": 0.14, "isotope": "17O", "quadrupole_coupling_size_MHz": 6.12, "highest_NQR_line_MHz": 1.83}}}, "ground_state": {"method": "r²SCAN+U", "program": "dft", "energy_above_hull_meV_per_atom": 0, "magnetic_order": "antiferromagnetic"}, "notes_on_the_results": {"notes": ["Where the asymmetry is near 1, Vzz's sign and axis say little.", "The remaining notes are on the crystal's structure and ground state.", "The crystal's relaxation began in space group R-3c with 36 atoms in the primitive cell, and didn't keep that symmetry.", "The electrons with a U may settle in several states, and this is the lowest that a search found in this cell."]}, "run_times": {"this_property": ["r²SCAN+U single point with electric field gradients (72 atoms, 36 k-points, spin-polarised): 2.8 min on 16 vCPUs (AMD EPYC)."]}}